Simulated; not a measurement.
{"formula": "NaBiCu2F8", "space_group": "I422", "property": "magnetic ground state among collinear orders", "method": {"name": "r²SCAN", "program": "dft", "known_error": "On insulators without a U in our tests, it told rightly whether a magnet has a net moment or is an antiferromagnet in 124 of 135, missed measured ordered moments by 0.4 μB on average, and gave an order to 9 of 22 that really have none. Its competing phases and elements may have used any of our builds. Put on one zero, their energies agreed within 0.13 meV per atom in nine of ten, but about one magnetic run in fifty ended in another state."}, "notes": ["The moments are spins alone, and a site's is that within a sphere whose radius is about 0.4 of its atom's shortest bond.", "The values with spin–orbit coupling rest on a further run, with no atom moved and the spins started along c. All the others leave it out."], "caution": "Some of these results are doubtful; see the notes after them.", "values": {"magnetic_order": "antiferromagnetic", "kind_of_order_is_decided_in_this_method": true, "net_moment_μB_per_formula_unit": 0.0, "site_moments_μB": {"Cu": [0.76, -0.76], "F": [0.06, -0.06]}, "with_spin_orbit": {"sizes_of_spin_moments_μB": {"Cu": 0.76}}, "without_it_on_the_same_k_points": {"sizes_of_spin_moments_μB": {"Cu": 0.76}}, "list_of_orders": [{"order": "the ground state's order (spins opposed in none of the Cu–Cu pairs at 3.84 Å and all at 5.21 Å)", "energy_meV_per_magnetic_atom": -1.8}, {"order": "spins opposed in all of the Cu–Cu pairs at 3.84 Å and none at 5.21 Å", "energy_meV_per_magnetic_atom": -1.1}, {"order": "spins opposed in half of the Cu–Cu pairs at 3.84 Å and all at 5.21 Å", "energy_meV_per_magnetic_atom": -1.1}, {"order": "spins opposed in half of the Cu–Cu pairs at 3.84 Å and half at 5.21 Å", "energy_meV_per_magnetic_atom": -0.9}, {"order": "parallel spins", "energy_meV_per_magnetic_atom": 0}]}, "structure": {"cell": {"a": 5.432, "c": 10.415}, "sites": [["Na", "2a", 0, 0, 0], ["Bi", "2b", 0, 0, 0.5], ["Cu", "4d", 0, 0.5, 0.25], ["F", "16k", 0.1737, 0.3185, 0.6239]], "relaxed_in": "r²SCAN", "starting_structure": "a calculated one, made by putting other elements into a structure from the Materials Project or the Crystallography Open Database and relaxing it with the learned potential PET-OMat"}, "ground_state": {"method": "r²SCAN", "program": "dft", "energy_above_hull_meV_per_atom": 0}, "notes_on_the_results": {"notes": ["By their coarse meshes of k-points, the list's energies can be several meV off.", "Spins are parallel out to 3.84 Å, and opposed in all of the Cu–Cu pairs at 5.21 Å and in none at 5.43 Å. The spins form alternating (001) layers, 5.2 Å apart.", "This is the lowest state found from eight collinear starts. The list's distances and energies, per Cu, are from rougher runs with fewer k-points, on the structure relaxed from parallel spins. With the full k-points, and relaxed only where that promised a gain, this state lies 1.8 meV per Cu below parallel spins. Relaxing this order promised next to no gain, so its structure is the one to which the parallel start relaxed. The list leaves out further states, from −0.8 up.", "Without a U, the gap in r²SCAN of a compound with moments on an open d shell can be several times too narrow."]}}